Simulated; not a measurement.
{"formula": "C17H16O2", "space_group": "P2_1", "property": "Bader charges", "method": {"name": "r²SCAN+rVV10, with Bader's analysis of the density", "program": "our DFT code", "known_error": "In our tests on over 100 crystals, our DFT code's and VASP's mean charges of an element differed by 0.01 e in the median, and by about 0.3 e at most, in perchlorates, where our DFT code's match a calculation with all the electrons."}, "notes": ["Sites are numbered by element in the order of the structure's list, and are given only where an element's atoms differ by 0.05 e or more.", "A Bader charge is not an oxidation state: in a salt it's usually smaller, and in an alloy it also counts how the atoms share the space.", "Our own script averages the atoms' charges, and gives any maximum of the density on a bond between two like atoms of a non-metal or metalloid to those atoms.", "The remaining notes are on the crystal's structure and ground state.", "In a crystal of molecules, the gap in r²SCAN+rVV10 was typically 35 to 45% narrower than by G₀W₀ in our tests."], "structure": {"cell": {"a": 6.077, "b": 6.6, "c": 15.428, "beta": 96.06}, "sites": [["C", "2a", -0.0171, -0.0165, 0.443], ["C", "2a", 0.0029, 0.069, 0.7533], ["C", "2a", 0.0104, 0.2408, 0.8185], ["C", "2a", 0.0474, 0.581, 0.6373], ["C", "2a", 0.0876, 0.5165, 0.9551], ["C", "2a", 0.1127, 0.0172, 0.0989], ["C", "2a", 0.1528, 0.8806, 0.1676], ["C", "2a", 0.1884, 0.4763, 0.504], ["C", "2a", 0.2104, 0.2422, 0.872], ["C", "2a", 0.2499, 0.6706, 0.6664], ["C", "2a", 0.2526, 0.3793, 0.9404], ["C", "2a", 0.2486, 0, 0.7561], ["C", "2a", 0.288, 0.7695, 0.7544], ["C", "2a", 0.3564, 0.0873, 0.8422], ["C", "2a", 0.3906, 0.5658, 0.532], ["C", "2a", 0.3572, 0.1109, 0.684], ["C", "2a", 0.4211, 0.661, 0.6127], ["H", "2a", 0.0585, 0.6211, 0.3126], ["H", "2a", 0.0852, 0.0866, 0.3209], ["H", "2a", 0.1154, 0.6251, 0.0078], ["H", "2a", 0.1642, 0.3994, 0.4417], ["H", "2a", 0.1394, 0.9104, 0.464], ["H", "2a", 0.1842, 0.6985, 0.7992], ["H", "2a", 0.2379, 0.1283, 0.0875], ["H", "2a", 0.243, 0.459, 0.1862], ["H", "2a", 0.3084, 0.8848, 0.2091], ["H", "2a", 0.2748, 0.0671, 0.6205], ["H", "2a", 0.3411, 0.275, 0.6898], ["H", "2a", 0.4097, 0.3788, 0.9809], ["H", "2a", 0.42, 0.2279, 0.3646], ["H", "2a", 0.4609, 0.746, 0.7802], ["H", "2a", 0.5247, 0.5614, 0.4911], ["H", "2a", 0.4676, 0.572, 0.3137], ["O", "2a", 0.1318, 0.4071, 0.2218], ["O", "2a", 0.4604, 0.5409, 0.1226]], "relaxed_in": "r²SCAN+rVV10", "starting_structure": "a measured one from the Crystallography Open Database"}, "values": {"mean_charges_e": {"C": 0.06, "H": 0.08, "O": -1.19}, "charges_of_unlike_sites_e": {"C1": -0.05, "C2": 0.54, "C3": -0.05, "C4": -0.06, "C5": -0.02, "C6": -0.03, "C7": -0.01, "C8": -0.05, "C9": -0.05, "C10": -0.03, "C11": -0.03, "C12": 0.03, "C13": 0.02, "C14": 0.99, "C15": -0.05, "C16": -0.04, "C17": -0.06, "H1": 0.02, "H2": 0.06, "H3": 0.08, "H4": 0.05, "H5": 0.05, "H6": 0.05, "H7": 0.07, "H8": 0.62, "H9": 0.06, "H10": 0.03, "H11": 0.03, "H12": 0.09, "H13": 0.04, "H14": 0.02, "H15": 0.05, "H16": 0.02, "O1": -1.17, "O2": -1.22}, "mean_basin_volumes_Å3": {"C": 10.0, "H": 6.2, "O": 16.6}}, "ground_state": {"method": "r²SCAN+rVV10", "program": "our DFT code", "energy_above_hull_meV_per_atom": 160, "magnetic_order": "none"}, "run_times": {"this_property": ["Our DFT code, r²SCAN+rVV10 single point with Bader charges (70 atoms, 60 k-points): 34 s on 16 vCPUs (Intel Xeon)."]}}